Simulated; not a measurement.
{"film": "organosilicate glass (SiCOH) with one methyl group to each Si", "guest": "Na", "method": "Plane-wave PAW DFT in our DFT code, at Γ, in fixed periodic cells with one added atom of the guest. Many starts were proposed by a learned potential, and r²SCAN found every structure here, with a cutoff of 330 eV, coarse grids and a held total spin. Energies are single points at those structures, with a free spin and the program's search for lower electronic states, in r²SCAN, r²SCAN+rVV10 and PBEsol at 570 eV, and in HSE06 and DD-PBE0 at 510 eV. (The cutoffs are smooth, and the program's warnings quote their upper ends, 10% higher.) Another method may prefer another site, spin or path than r²SCAN's. DD-PBE0 is PBE0 with 1/ε∞ of exact exchange, here 0.47. A full shell with a wide gap was tested for a magnetic state only in r²SCAN. There is no spin–orbit coupling, and no thermal or zero-point term. A cell's highest filled and lowest empty Kohn–Sham levels are given where they lie at the guest, shifted for its images, which can put them outside the gap.", "cells": "The film is modelled by 5 periodic cells, with no surface, which were chosen from 12 for a low energy and a wide gap. Each was built from chosen groups, with no dangling bond, by Wooten, Winer and Weaire's bond switching on our own rough springs, at a chosen 1.3 g/cm³, so its chemistry is assumed, and a deposited film has more defects. The learned potential PET-MAD-S 1.6 then relaxed each, with or without a brief anneal, and kept whichever of 70 or more local disturbances lowered it, and r²SCAN+rVV10 relaxed it to zero stress. This record uses 3 of them.", "check_against_measurements": "We found no measured energy of solution or charge level to check these against. Ten ions' bonds in silica, two silicate glasses and As₂Se₃ were a mean of 3.7% from those in X-ray absorption, and mostly too long, which missed our mark of 3%. The measured ions have compensating charges nearby, which these lack, and six are in a glass of another composition.", "known_errors": "Cells scatter by a median 0.14 eV, and in 10 trials another seed's first search moved the stablest energy by a mean of 0.15 eV (each about 6% of a typical one), and at worst by 0.65 eV. In cells four times as large, 9 energies at charge +1 moved by a mean of 0.02 eV (about 1%), 16 at +2 by 0.10 eV (2%), and 10 at higher charges by 0.25 eV (5%), and at worst by 0.53 eV. About a tenth of charged sites have a potential that is centred away from the guest, and can be further off. VASP's r²SCAN, at the same structures, differed from 21 energies of solution by a mean of 0.04 eV (1.5%). A search twice as hard found a site over 0.1 eV lower for 16 of 81 charges, and ended that much higher for 3. Real films have rarer and deeper sites, and other defects, than a few small cells do, and their density may differ.", "film_alone": {"atoms_in_a_cell": {"Si": 22, "C": 22, "O": 33, "H": 66}, "density_g_per_cm3": 1.5, "r²SCAN_permittivity_at_Γ_as_a_median_of_three_cells": {"static": 3.07, "optical": 2.14}, "gap_at_Γ_eV": {"r²SCAN": 6.06, "r²SCAN+rVV10": 5.91, "PBEsol": 5.47, "HSE06": 6.88, "DD-PBE0": 9.55}}, "definitions": "An energy of solution is that of moving one atom from its own crystal (bcc Na, relaxed in each semilocal method on a dense mesh), or from the vacuum, to the lowest site found in a cell. Any electrons go to or from the middle of that method's gap. A real contact sets another Fermi level, and each eV higher adds the charge × 1 eV, so a negative energy needn't mean that the metal dissolves. A charge is the whole cell's, and needn't be the guest's oxidation state. Its images are corrected by Kumagai and Oba's scheme. Charges from 0 to +1 were tried. A learned potential relaxed over 100 starts in a cell, in its voids and its bonds, and at each charge r²SCAN relaxed the lowest few and some others. The guest replaces no atom, so a slow reaction with the film could end lower. A charge has values only if r²SCAN leaves no loose electron, hole or spin in the film in at least half of the cells, though the film's own bonds may take up or give a pair of electrons. A level under 0 or over the gap lies in a band. Two of the film's atoms count as bonded up to 0.33 Å over their covalent radii's sum, unless both are Si, Ge, B or P and they share two or more N, O or C neighbours. A bond is listed as broken or made only if their distance also changes by over 0.5 Å, and a metal's contacts with metals, Si or Ge aren't listed.", "stablest_charge_at_mid-gap": {"r²SCAN": "+1", "r²SCAN+rVV10": "+1", "PBEsol": "+1", "HSE06": "+1", "DD-PBE0": "+1"}, "its_mean_energy_of_solution_eV": {"from_its_crystal": {"r²SCAN": -1.15, "r²SCAN+rVV10": -1.29, "PBEsol": -1.02}, "from_the_free_atom": {"r²SCAN": -2.22, "r²SCAN+rVV10": -2.42, "PBEsol": -2.17, "HSE06": -2.25, "DD-PBE0": -2.59}}, "references'_moments_μB": {"the_free_atom": 1.0}, "mean_charge_levels_over_the_valence_edge_eV": {"r²SCAN": {"+1/0": 5.12}, "r²SCAN+rVV10": {"+1/0": 5.03}, "PBEsol": {"+1/0": 4.69}, "HSE06": {"+1/0": 5.8}, "DD-PBE0": {"+1/0": 7.55}}, "methods_agree_on": {"the_stablest_charge": true, "the_sign_from_its_crystal": true, "the_sign_from_the_free_atom": true}, "by_charge": {"0": {"mean_from_its_crystal_eV": {"r²SCAN": 0.94, "r²SCAN+rVV10": 0.79, "PBEsol": 0.94}, "mean_from_the_free_atom_eV": {"r²SCAN": -0.13, "r²SCAN+rVV10": -0.34, "PBEsol": -0.21, "HSE06": 0.11, "DD-PBE0": 0.19}, "r²SCAN_lowest_sites": {"cell 1": {"from_its_crystal_eV": 0.9, "film's_bonds_changed": "none", "neighbours_Å": "O 2.43, O 2.57, O 2.64", "guest's_Bader_charge_e": 0.49, "cell's_moment_μB": 1.0, "guest's_Hirshfeld_moment_μB": 0.33, "atoms_within_3.6_Å_of_the_guest_xyz": "O 1.55 -1.16 -1.48; O 1.90 1.27 1.17; O 1.74 1.39 -1.41; H -1.22 -1.99 1.89; Si 2.04 2.31 -0.09; Si 2.33 0.09 -2.19; H -2.35 -1.87 -1.15; O 0.67 -3.20 -0.14; H -2.43 1.64 1.56; O 1.97 -2.01 1.81; H -0.41 1.07 3.18; Si 1.33 -2.78 -1.56; O 0.82 3.37 0.00"}, "cell 2": {"from_its_crystal_eV": 1.0, "film's_bonds_changed": "none", "neighbours_Å": "O 2.46, H 2.48, O 2.60", "guest's_Bader_charge_e": 0.46, "cell's_moment_μB": 1.0, "guest's_Hirshfeld_moment_μB": 0.34, "atoms_within_3.6_Å_of_the_guest_xyz": "O -0.30 0.75 -2.32; H -0.82 -2.32 -0.30; O 1.64 -0.87 -1.82; H -1.85 -1.52 -1.52; H -1.33 2.11 1.34; H 0.10 2.79 0.53; C -1.62 -2.47 -1.04; C -0.46 2.75 1.47; H 0.18 2.27 2.22; Si 0.96 -0.03 -3.05; H -2.77 1.65 -0.86; H 2.76 -1.63 1.09; Si 3.17 -0.82 -1.21; H 0.92 -3.23 0.99; O 3.43 0.73 -0.82"}, "cell 3": {"from_its_crystal_eV": 0.93, "film's_bonds_changed": "none", "neighbours_Å": "O 2.48", "guest's_Bader_charge_e": 0.37, "cell's_moment_μB": 1.0, "guest's_Hirshfeld_moment_μB": 0.44, "atoms_within_3.6_Å_of_the_guest_xyz": "O -1.72 0.64 -1.66; H -2.19 -0.83 1.34; H 0.29 -2.94 -1.14; H 2.71 -0.73 -1.57; H 0.45 2.86 -1.51; Si -0.88 1.35 -2.91; O 0.30 0.31 -3.32; H 2.40 -1.80 1.89; H -2.91 1.89 0.92"}}}, "+1": {"mean_from_its_crystal_eV": {"r²SCAN": -1.15, "r²SCAN+rVV10": -1.29, "PBEsol": -1.02}, "mean_from_the_free_atom_eV": {"r²SCAN": -2.22, "r²SCAN+rVV10": -2.42, "PBEsol": -2.17, "HSE06": -2.25, "DD-PBE0": -2.59}, "r²SCAN_lowest_sites": {"cell 1": {"from_its_crystal_eV": -1.46, "charge_correction_in_that_eV": 0.54, "film's_bonds_changed": "none", "neighbours_Å": "O 2.32, O 2.34, O 2.43, O 2.45, O 2.53, O 2.70", "guest's_Bader_charge_e": 0.9, "cell's_moment_μB": 0, "atoms_within_3.6_Å_of_the_guest_xyz": "O -1.54 -0.18 1.73; O 2.05 0.20 -1.10; O -0.95 -1.50 -1.66; O 0.86 0.51 2.24; O 0.21 1.84 -1.72; O -2.14 0.76 -1.46; O 2.24 -1.83 0.49; Si -2.45 -0.84 -1.55; Si -0.61 0.39 2.96; Si 1.82 1.61 -1.90; Si 3.07 -0.54 -0.05; Si -1.37 2.02 -2.14; O 0.08 -3.19 0.91; O -3.08 -1.25 -0.11; Si -2.79 -1.23 1.49; Si 1.46 -3.20 0.04; O 3.28 0.46 1.22"}, "cell 2": {"from_its_crystal_eV": -0.85, "charge_correction_in_that_eV": 0.54, "film's_bonds_changed": "none", "neighbours_Å": "H 2.26, O 2.38, O 2.39, O 2.40, O 2.53", "guest's_Bader_charge_e": 0.9, "cell's_moment_μB": 0, "atoms_within_3.6_Å_of_the_guest_xyz": "H -1.83 0.79 1.05; O 2.04 -1.22 -0.04; O 0.28 2.08 -1.13; O -1.40 -0.99 -1.69; O 2.14 1.27 0.45; H -0.74 0.57 2.48; C -1.74 0.84 2.14; H 1.51 -0.21 -2.60; Si 2.99 -0.11 0.74; Si 1.88 2.32 -0.78; O 0.40 -2.80 -1.23; Si -0.27 -1.94 -2.45; Si -2.52 0.10 -2.22; Si 1.88 -2.78 -0.54; O -1.65 1.35 -2.79; H -2.44 0.10 2.54; C 0.99 -0.88 -3.28; H 1.96 -0.59 2.94; H -3.28 1.42 -0.25; Si -0.74 2.63 -2.33"}, "cell 3": {"from_its_crystal_eV": -1.13, "charge_correction_in_that_eV": 0.54, "film's_bonds_changed": "none", "neighbours_Å": "O 2.33, O 2.33, O 2.38, O 2.38, O 2.47", "guest's_Bader_charge_e": 0.9, "cell's_moment_μB": 0, "atoms_within_3.6_Å_of_the_guest_xyz": "O -1.24 -0.19 -1.96; O 2.14 0.71 0.58; O 0.07 1.81 1.55; O 1.01 -1.29 -1.73; O -2.14 0.65 1.06; H -0.93 2.57 -0.78; H 0.41 -1.66 2.32; H -1.28 -1.89 1.78; Si -0.39 -1.44 -2.57; Si 1.69 1.75 1.78; Si -1.42 1.60 2.20; C -0.61 -1.93 2.64; Si -2.31 1.04 -2.16; C -1.47 2.62 -1.72; Si 3.48 0.62 -0.37"}}}}, "run_times": ["the guest's starting places, by geometry alone, 3 runs: 11 to 14 s each on 4 vCPUs (AMD EPYC).", "relaxations with a learned potential, and not DFT, 12 runs (144 atoms): 7 to 43 s each on one shared H100.", "relaxations at each charge, in r²SCAN at the searches' cutoff, in our DFT code, 3 runs (144 atoms): 762 to 852 s each on 8 vCPUs (AMD EPYC).", "single points in r²SCAN, then r²SCAN+rVV10, then PBEsol, with the search for lower states, in our DFT code, 9 runs (143 to 144 atoms): 48 to 182 s each on 8 vCPUs (AMD EPYC, Intel Xeon).", "single points in HSE06, then DD-PBE0, with the search for lower states, in our DFT code, 9 runs (143 to 144 atoms): 13 to 29 s each on one H200.", "relaxations of the film with the guest taken out, in r²SCAN at the searches' cutoff, in our DFT code, 3 runs (143 atoms): 75 to 235 s each on 4 vCPUs (AMD EPYC, Intel Xeon).", "the free atom in r²SCAN, in our DFT code (1 atoms): 24 s on 8 vCPUs (AMD EPYC).", "the free atom in r²SCAN+rVV10, in our DFT code (1 atoms): 30 s on 8 vCPUs (AMD EPYC).", "the free atom in PBEsol, in our DFT code (1 atoms): 10 s on 8 vCPUs (AMD EPYC).", "the free atom in HSE06, in our DFT code (1 atoms): 23 s on 8 vCPUs (AMD EPYC).", "the free atom in DD-PBE0, in our DFT code (1 atoms): 27 s on 8 vCPUs (AMD EPYC).", "the guest's own crystal, relaxed in r²SCAN, in our DFT code (1 atoms): 10 s on 8 vCPUs (AMD EPYC).", "the guest's own crystal, relaxed in r²SCAN+rVV10, in our DFT code (1 atoms): 10 s on 8 vCPUs (AMD EPYC).", "the guest's own crystal, relaxed in PBEsol, in our DFT code (1 atoms): 8 s on 8 vCPUs (AMD EPYC)."]}